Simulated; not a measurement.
{"step": "N2H4* → 2 NH2*", "covered_by": "acac*, 3 in the cell, or 1.9 a nm²", "abbreviations": {"acac": "acetylacetonate, C5H7O2"}, "face": "Rh(111)", "about": "Part of a network of reactions for the thermal atomic layer deposition of Rh on itself. The slab was cut from the crystal at rev-vdW-DF2's lattice (a = 3.811 Å), and is 6.6 Å thick, with its lowest 50% of atoms held. In rev-vdW-DF2's tests of this slab with Cl, CO and an adatom, a finer k-mesh than the energies' moved an energy of adsorption by up to 0.01 eV (0.6%), a wider cell (where the site was the same) by 0.04 eV (2.1%), and more held layers by 0.06 eV (3.0%), where the percentages are of those energies' mean size. The clean slab has no moment in rev-vdW-DF2, but r²SCAN+rVV10 has a magnetic state that is 3 meV an atom lower, which isn't used.", "method": "Plane-wave PAW DFT in our DFT code. rev-vdW-DF2 made the structures and vibrations, from starts that learned potentials proposed, and r²SCAN+rVV10, optB88-vdW and RPBE are single points on those structures. optB88-vdW is close kin to rev-vdW-DF2, so their agreement shows little. RPBE has no dispersion, so it binds large fragments too weakly, to the slab and to each other. A star marks what is adsorbed. Energies are electronic, with no zero-point energy unless they say so. PET-MAD ran with D3 dispersion. The slab is Rh100, with its lowest 50 atoms held, in a cell of 1.57 nm² by 25 Å, with a dipole correction. Its k-mesh is 2×2 shifted for structures and 3×3 for energies, which are extrapolated from a Gaussian smearing of 0.2 eV. Each energy had a search for lower electronic states. rev-vdW-DF2's also tested for a magnet, and the other methods have spin only where it found one. In a bond or a structure the slab's atoms are marked (s) and the layer's (l), and z is from the slab's highest atom under the layer alone. Atoms count as bonded within 1.22 times the sum of their covalent radii plus 0.1 Å, and hollows of different stacking aren't told apart. Wavenumbers are with the slab held still, so by the reduced mass the stretch of a bond to one of its atoms is too low, by up to about half where that atom is much the lighter. The layer is held still too, so the stretch of a heavy atom's bond to one of its light atoms can be several times too low. The layer's copies are spectators, and whatever the equation names is added to them. Every structure has that same count, which stay whole on the slab but are arranged anew, and its energy is taken against the layer alone, as its own search arranged it, which needn't be the lowest way. What is added can squeeze the spectators into the rest of a small cell, which can cost more than on a wide face at this coverage. Only a metal atom that is added, bare or in a complex, may bond to spectators, and not if one of its ligands is their like. Any other bond to one counts as another species, and so as another step. Whether such a layer would form, or last at a process's temperature, isn't tested here. Each reactant and product is at its lowest found, in a cell of its own with the whole layer.", "the_layer_alone_in_rev-vdW-DF2": {"copies_by_their_bonds": {"C to 1 Rh (×3); O to 1 Rh; O to 2 Rh": 3}}, "search": "The learned potential PET-MAD began 18 scans and 40 guesses with the bonds half made, tried tops in 112 further arrangements of the spectators, and refined the lowest. DFT tried 3 of its lowest paths, and a lower one may exist. Moves between sites, of the spectators too, are taken to be faster than the step.", "known_errors": ["Against 15 barriers of small molecules on Ru, Rh, Ir and NiAl, derived from measurements (three are those of functionals that match molecular beams, one of them RPBE), the mean absolute error was 0.41 eV (46% of the mean size) in rev-vdW-DF2, 0.50 (55%) in r²SCAN+rVV10, 0.35 (39%) in optB88-vdW and 0.16 (18%) in RPBE. On average rev-vdW-DF2 put the 7 from the gas 0.56 eV (77%) too low, the 5 splittings on the surface 0.29 eV (31%) too low and the 3 recombinations 0.28 eV (22%) too high. In rev-vdW-DF2, 29 differences between them of over 0.2 eV (0.87 on average) were 58% off, and 86% had the right sign. So rev-vdW-DF2 missed our pass mark (0.2 eV and 25%, with differences under 50% off and 85% right in sign). RPBE met it. Trends between faces are barely tested. No measured case had a halogen, a precursor or a large ligand, or was on Mo or a silicide.", "That check is of clean faces. Among spectators only two values were checked, water's binding among O on Ru and CO's barrier to burning among O on Rh (with 0.44 of a layer, against the measured 0.5), and the mean absolute error was 0.18 eV (20% of the mean size) in rev-vdW-DF2, 0.33 (37%) in r²SCAN+rVV10, 0.18 (21%) in optB88-vdW and 0.27 (30%) in RPBE. These are too few for a pass.", "A lower arrangement may exist. A fragment that is no step's reactant has seldom had such a start.", "Of 161 random states and tops on covered faces, a search twice as long from another seed found one lower by over 0.1 eV for 29 (18%), by 1.12 eV at most, and only a higher one for 25. It found one for 1 of the 2 that had none.", "In 14 random cases with no spin in the narrower cells, VASP's r²SCAN+rVV10 gave the saddles' heights over their two ends within 0.008 eV of this program's on average (1.0% of their mean size), and 0.04 eV at worst."], "outcome": "The top is a saddle that was converged on DFT's forces, with a negative curvature along its mode. DFT relaxations from its two sides gave the structures before and after it. Those could stop at 0.05 eV/Å, so either may be a shelf and no true minimum.", "top_above_the_reactants_eV": {"covered": {"rev-vdW-DF2": 0.75, "r²SCAN+rVV10": 0.85, "optB88-vdW": 0.69, "RPBE": 0.72, "range": "0.16 eV, 21% of their mean size (0.16 eV without RPBE)"}, "clean": {"rev-vdW-DF2": 0.39, "r²SCAN+rVV10": 0.49, "optB88-vdW": 0.33, "RPBE": 0.33}}, "top_above_the_free_molecule_eV": {"covered": {"rev-vdW-DF2": -1.33, "r²SCAN+rVV10": -1.47, "optB88-vdW": -1.37, "RPBE": -0.06, "range": "1.41 eV, 133% of their mean size (0.14 eV without RPBE)", "signs": "agree"}, "clean": {"rev-vdW-DF2": -1.17, "r²SCAN+rVV10": -1.28, "optB88-vdW": -1.19, "RPBE": -0.27}}, "top_above_the_products_eV": {"covered": {"rev-vdW-DF2": 1.62, "r²SCAN+rVV10": 1.79, "optB88-vdW": 1.61, "RPBE": 1.68, "range": "0.18 eV, 11% of their mean size (0.18 eV without RPBE)"}, "clean": {"rev-vdW-DF2": 1.69, "r²SCAN+rVV10": 1.92, "optB88-vdW": 1.66, "RPBE": 1.59}}, "reaction_energy_eV": {"covered": {"rev-vdW-DF2": -0.87, "r²SCAN+rVV10": -0.94, "optB88-vdW": -0.92, "RPBE": -0.96, "range": "0.09 eV, 10% of their mean size (0.07 eV without RPBE)", "signs": "agree"}, "clean": {"rev-vdW-DF2": -1.3, "r²SCAN+rVV10": -1.44, "optB88-vdW": -1.33, "RPBE": -1.26}}, "rise_of_the_top_from_the_clean_face_eV": {"rev-vdW-DF2": -0.16, "r²SCAN+rVV10": -0.19, "optB88-vdW": -0.18, "RPBE": 0.21, "range": "0.40 eV, 216% of their mean size (0.03 eV without RPBE)", "signs": "differ, but only by RPBE's"}, "rates": {"about": "By transition-state theory, at kT/h over the highest in free energy of the top and the two sides, with no tunnelling, diffusion or count of equivalent paths. Where two fragments meet, a constant is per site, and is to be multiplied by both coverages. The adsorbate's atoms vibrate harmonically on a rigid slab, with imaginary modes and those under 50 cm⁻¹ raised to that, which understates the entropy of what is loosely bound. They leave out the layer's own vibrations and the entropy of its arrangements.", "°C": [200, 300, 400], "forward": {"rev-vdW-DF2_zero_point_change_to_the_top_eV": -0.16, "rev-vdW-DF2_prefactor_over_the_top_at_300_°C_per_s": "1.9e+13", "log10_rate_constant_per_s": {"rev-vdW-DF2": [6.9, 8.1, 9.0], "r²SCAN+rVV10": [5.8, 7.2, 8.2], "optB88-vdW": [7.5, 8.6, 9.4], "RPBE": [7.2, 8.4, 9.2], "range": [1.7, 1.4, 1.2], "range_without_RPBE": [1.7, 1.4, 1.2]}}, "backward": {"rev-vdW-DF2_zero_point_change_to_the_top_eV": -0.08, "rev-vdW-DF2_prefactor_over_the_top_at_300_°C_per_s": "1.9e+13", "log10_rate_constant_per_s": {"rev-vdW-DF2": [-3.2, -0.2, 1.8], "r²SCAN+rVV10": [-5.0, -1.8, 0.5], "optB88-vdW": [-3.1, -0.2, 1.9], "RPBE": [-3.8, -0.8, 1.4], "range": [1.9, 1.6, 1.4], "range_without_RPBE": [1.9, 1.6, 1.4]}}, "from_the_gas": {"about": "Of an ideal gas that is trapped at every collision, and then either leaves or takes this step, on 15 sites a nm². It assumes a free way to where the path begins, which may be a ready hole in the layer, so the real chance may be orders of magnitude lower.", "collisions_per_site_and_s_at_10_Pa": [14000.0, 13000.0, 12000.0], "log10_chance_per_collision_if_the_way_in_is_free": {"rev-vdW-DF2": [0.0, 0.0, 0.0], "r²SCAN+rVV10": [0.0, 0.0, 0.0], "optB88-vdW": [0.0, 0.0, 0.0], "RPBE": [-3.6, -3.6, -3.6], "range": [3.6, 3.6, 3.6], "range_without_RPBE": [0.0, 0.0, 0.0]}}}, "in_rev-vdW-DF2": {"apart": {"N2H4*": "N to 1 Rh (×2)", "NH2*": "N to 2 Rh"}, "along_the_path": {"before": {"eV_against_the_top_on_the_structures_mesh": -0.75, "parting_N1–N4_Å": 1.46, "bonded": "N to 1 Rh (×2)"}, "top": {"eV_against_the_top_on_the_structures_mesh": 0.0, "parting_N1–N4_Å": 2.34, "bonded": "N to 1 Rh (×2)"}, "after": {"eV_against_the_top_on_the_structures_mesh": -1.29, "parting_N1–N4_Å": 4.79, "bonded": "N to 2 Rh (×2)"}}, "at_the_top": {"bonds_to_the_slab_Å": {"N1–Rh(s)": [1.92], "N4–Rh(s)": [1.93]}, "own_bonds_Å": {"N1–H2": 1.02, "N1–H3": 1.02, "N4–H5": 1.02, "N4–H6": 1.03}, "bader_charge_e": -0.11, "bader_charges_e": {"N1": -0.88, "H2": 0.42, "H3": 0.42, "N4": -0.88, "H5": 0.39, "H6": 0.43}, "work_function_eV": {"the_layer_alone": 4.37, "with_it": 4.1}, "wavenumbers_cm-1": "167i 193 220 252 480 522 535 557 590 654 773 795 1370 1402 3280 3287 3435 3459", "to_the_nearest_spectators_Å": ["H6–O(l) 1.98", "H3–O(l) 2.01", "N4–O(l) 3.94"], "structure_Å": "N1 0.00 0.00 1.83; H2 -0.06 -0.87 2.37; H3 0.08 0.88 2.34; N4 2.34 0.01 1.84; H5 2.34 0.87 2.39; H6 2.56 -0.86 2.36; Rh(s) -0.16 0.00 -0.08; Rh(s) 2.53 -0.01 -0.08; O(l) 3.16 -2.67 1.84; O(l) 0.98 2.62 1.91; O(l) 6.14 -1.02 1.54"}}, "notes": ["Some of the clean face's values are from a cell of another width."], "doubts": ["The barrier to getting through the layer from the gas has no estimate here, and may be what limits this step."], "run_times": ["a search for a fragment's layers with the learned potential PET-MAD (226 atoms): 5,466 s on 16 vCPUs (AMD EPYC).", "anneals by molecular dynamics, and relaxations with a learned potential, and not DFT (142 atoms): 129 s on one shared H100.", "relaxations with a learned potential, and not DFT (142 atoms): 2 s on one shared H100.", "rev-vdW-DF2 relaxation of a slab in our DFT code, 4 runs (142 atoms): 173 to 250 s each on 16 vCPUs (AMD EPYC).", "a run of our DFT code that needed more memory (142 atoms): 953 s on 16 vCPUs (AMD EPYC).", "rev-vdW-DF2 single point on a slab in our DFT code, with a search for lower electronic states (142 atoms): 484 s on 32 vCPUs (AMD EPYC).", "a search for a fragment's poses with the learned potential PET-MAD (106 atoms): 312 s on 16 vCPUs (AMD EPYC).", "a search for a step's saddles with the learned potential PET-MAD, 2 runs (106 to 148 atoms): 3,359 to 3,596 s each on 16 vCPUs (Intel Xeon).", "a search for a fragment's poses among spectators with the learned potential PET-MAD (148 atoms): 584 s on 16 vCPUs (AMD EPYC).", "rev-vdW-DF2 search for a saddle and its ends in our DFT code, with the learned potential PET-MAD choosing the steps (148 atoms): 3,116 s on 16 vCPUs (Intel Xeon).", "rev-vdW-DF2 single point on a slab in our DFT code, with a search for lower electronic states, 3 runs (142 to 148 atoms): 87 to 3,329 s each on 16 vCPUs (AMD EPYC, Intel Xeon).", "r²SCAN+rVV10 single point on a slab in our DFT code, with a search for lower electronic states, 2 runs (142 to 148 atoms): 390 to 516 s each on 16 vCPUs (AMD EPYC).", "optB88-vdW single point on a slab in our DFT code, with a search for lower electronic states, 2 runs (142 to 148 atoms): 153 to 174 s each on 16 vCPUs (AMD EPYC).", "RPBE single point on a slab in our DFT code, with a search for lower electronic states, 2 runs (142 to 148 atoms): 143 to 507 s each on 16 vCPUs (AMD EPYC, Intel Xeon).", "rev-vdW-DF2 force constants of an adsorbate by finite differences in our DFT code (148 atoms): 3,523 s on 16 vCPUs (Intel Xeon)."]}